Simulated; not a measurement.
{"formula": "BaCaLaBiO6", "space_group": "P-1", "property": "Bader charges", "method": {"name": "r²SCAN, with Bader's analysis of the density", "program": "our DFT code", "known_error": "In our tests on over 100 crystals, our DFT code's and VASP's mean charges of an element differed by 0.01 e in the median, and by about 0.3 e at most, in perchlorates, where our DFT code's match a calculation with all the electrons."}, "notes": ["A Bader charge is not an oxidation state: in a salt it's usually smaller, and in an alloy it also counts how the atoms share the space.", "Our own script averages the atoms' charges, and gives any maximum of the density on a bond between two like atoms of a non-metal or metalloid to those atoms.", "The values leave out spin–orbit coupling.", "The remaining notes are on the crystal's structure and ground state.", "The gap in r²SCAN is typically 20 to 30% too narrow, by our tests."], "structure": {"cell": {"a": 6.027, "b": 6.125, "c": 8.689, "alpha": 90.04, "beta": 90.36, "gamma": 90.19}, "sites": [["Ba", "2i", 0.0078, 0.5381, 0.7506], ["Ca", "2i", 0.4973, 0.0349, 0.7518], ["La", "1a", 0, 0, 0], ["La", "1h", 0.5, 0.5, 0.5], ["Bi", "1b", 0, 0, 0.5], ["Bi", "1e", 0.5, 0.5, 0], ["O", "2i", 0.116, 0.0067, 0.2673], ["O", "2i", 0.1803, 0.2868, 0.537], ["O", "2i", 0.2084, 0.3183, 0.9747], ["O", "2i", 0.2884, 0.8224, 0.5674], ["O", "2i", 0.3302, 0.7935, 0.9354], ["O", "2i", 0.4331, 0.5757, 0.2336]], "relaxed_in": "r²SCAN", "starting_structure": "a calculated one from the Materials Project"}, "values": {"mean_charges_e": {"Ba": 1.57, "Ca": 1.62, "La": 2.12, "Bi": 2.57, "O": -1.31}, "mean_basin_volumes_Å3": {"Ba": 22.9, "Ca": 13.6, "La": 18.2, "Bi": 12.6, "O": 15.5}}, "ground_state": {"method": "r²SCAN", "program": "our DFT code", "energy_above_hull_meV_per_atom": 62, "magnetic_order": "none"}, "notes_on_the_results": {"notes": ["The remaining notes are on the crystal's structure and ground state.", "Another structure of this formula, one from the Materials Project in space group P4_2/nnm, lies 45 meV per atom below the crystal."]}, "run_times": {"this_property": ["Our DFT code, r²SCAN single point with Bader charges (20 atoms, 108 k-points): 18 s on 16 vCPUs (AMD EPYC)."]}}